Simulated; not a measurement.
{"defect": "interstitial O", "place": "6.7 Å into the amorphous InGaZn₄O₇ from interface 1, amorphous InGaZn₄O₇ under amorphous Al₂O₃", "stack": "amorphous Al₂O₃ on amorphous InGaZn₄O₇", "series": ["interstitial O in a stack of amorphous Al₂O₃ on amorphous InGaZn₄O₇, by its depth at interface 1, amorphous InGaZn₄O₇ under amorphous Al₂O₃"], "model": "The clean cell has 273 atoms and is 11.0 × 11.0 Å in the plane. It repeats 14 Å of amorphous InGaZn₄O₇ and 11 Å of amorphous Al₂O₃, with no vacuum. The periodic stack has 14 Å of amorphous InGaZn₄O₇ and 11 Å of amorphous Al₂O₃, with two abrupt interfaces and no hydrogen. Both glasses were melted and quenched together, with walls to keep their cations from mixing, on the learned potential NEP89, and then annealed on the learned potential PET-MAD, while a restraint kept the layers from polarising along the normal. This one was chosen from 10 that r²SCAN relaxed, by their energies, gaps, built-in fields and odd coordinations. r²SCAN aged it by keeping whichever of 490 local disturbances lowered it, and relaxed its atoms and its period at a fixed area. The disorder of so small a cell leaves a built-in field of about 0.6 V/nm in the amorphous Al₂O₃, in r²SCAN. It is one model of many possible local structures.", "method": "Plane-wave PAW DFT in our DFT code, with waves that fade out about a cutoff of 510 eV and end at 561, the one k-point (¼, ¼, ¼) and 0.01 eV of Gaussian smearing. The meta-GGA r²SCAN and the screened hybrid HSE06 each relaxed all the atoms, at a fixed lattice. The learned potential PET-MAD, which knows no charge, relaxed 76 starts near this site and proposed 32 forms. Rough neutral single points, and then the relaxed states' orbitals, suggested which charges could be stable with the Fermi level between about 0.0 and 2.7 eV on HSE06's scale below. No charge past ±4 was tried, nor past ±2 in a cell that differs from the clean one only by an O atom or an added H. r²SCAN relaxed the likeliest forms, and some that were built by rule, with the charge +2, +1, 0, −1 or −2. In each charge that it held, it also relaxed any new form among the lowest two that another learned potential found from those forms and 32 or more distortions. That search had two rounds, whose starts and forms are counted together, repeats included. The second had more and other distortions, and handed up to twice as many forms to r²SCAN. HSE06 relaxed the lowest of them and further starts, with the charge +2, +1, 0, −1 or −2. Each charge's lowest state was then solved again, in every functional, with a free spin and a search for lower electronic states. A charge counts only if it stays at the defect. Its periodic images are removed by this study's own solution of Komsa and Pasquarello's model, with a Gaussian charge and a fitted dipole between layers of calculated permittivity, lined up at the far atoms. As a check, HSE06 relaxed each state again in a cell of twice the area, without that search. A layer's band edges are calculated apart, in the same functional on a k-mesh, and lined up by the potential at its inner atoms. They are the bulk material's, and lack a thin layer's confinement, though a monolayer's are those of the lone sheet. A crystal's have r²SCAN's shift from spin–orbit coupling, which nothing else has, and a glass's lie in the tails of its bands. No energy has vibrations or temperature.", "known_errors": "Against 10 measured levels of dangling bonds at Si and SiC under SiO₂, HSE06 was 0.58 eV off on average (28% of the gap). That failed our check, as it did no better between like cases than predicting no change. On Si its +1/0 levels were on average 0.31 eV too low (28%), and its 0/−1 levels 0.13 eV too high (12%). On SiC those of a C adatom over a second-layer C, which may not be the measured centre, were 2.01 eV too high (62%). Against 46 measured levels of main-group defects in bulk crystals, placed in the middle of such stacks' channels, HSE06 gave a value for 43, and was 0.13 eV off on average (7% of the gap). That missed our marks, but beat predicting no change between like cases. Against 24 measured levels of transition metals placed likewise, HSE06 was 0.18 eV off on average (13% of the gap). That passed our check. Against 9 measured levels in insulators, which are less surely assigned, HSE06 gave a value for 7, and was 0.54 eV off on average (8% of the insulator's calculated gap), mostly too low. That missed our marks, but beat predicting no change between like cases. Against 36 measured valence offsets at insulators, HSE06 was 0.73 eV off on average (36% of their size), mostly too low. That missed our marks, but beat predicting no change between like cases. HSE06's isotropic hyperfine couplings were a median of 22% from 9 measured ones. That missed our marks, but beat predicting no change between like cases. A 4×4 k-mesh moved r²SCAN's formation energies of seven defects by up to 0.03 eV (about 1%) in a stack on Si that is 12 Å wide, and a Si vacancy's by 0.18 eV (about 5%) in one of 11 Å. The search for forms had one round unless the method says two, and it can miss a lower one, above all in a glass. After one round, a harder search put some charge over 0.1 eV lower in r²SCAN in 18 of 70 random defects, by 0.55 eV on average (19% of those formation energies) and up to 1.3. After two, a third round did so in 8 of 50 others, by 0.47 eV on average (23% of those formation energies) and up to 1.0. A state with fewer than two unpaired electrons had our DFT code's light search for lower electronic states, and its standard one lowered none of 180 such states. In 139 defects, VASP's r²SCAN levels on the same structures differed by 0.02 eV on average (0.8% of the first layer's HSE06 gap).", "notes": ["A level within about 1 eV of an edge of amorphous InGaZn₄O₇ may be that of a carrier which the glass traps by itself, beside the defect.", "In HSE06 the valence band of amorphous Al₂O₃ reaches into the gap of amorphous InGaZn₄O₇, to 0.33 eV, so a level or a Fermi level under that lies in that band."], "conventions": "Edges, levels and orbitals count from each functional's own valence edge of amorphous InGaZn₄O₇, where that layer comes nearest to the defect. A formation energy has the Fermi level there, and exchanges atoms with O₂ molecules. Atoms keep their numbers in the clean stack. The near atoms' places count from the defect's centre, with z across the layers. Each is at its periodic image nearest that, so a bond may cross the cell's edge. An IAO charge is an atom's charge in our DFT code's intrinsic atomic orbitals. A distortion includes any shift of whole layers against each other, which so small a cell can exaggerate.", "band_edges_eV": {"HSE06": {"amorphous InGaZn₄O₇": {"valence": 0.0, "conduction": 2.47}, "amorphous Al₂O₃": {"valence": 0.33, "conduction": 5.77}}, "HISS": {"amorphous InGaZn₄O₇": {"valence": 0.0, "conduction": 3.4}, "amorphous Al₂O₃": {"valence": 0.25, "conduction": 6.76}}, "TASK": {"amorphous InGaZn₄O₇": {"valence": 0.0, "conduction": 2.25}, "amorphous Al₂O₃": {"valence": 0.19, "conduction": 6.31}}, "r²SCAN": {"amorphous InGaZn₄O₇": {"valence": 0.0, "conduction": 1.32}, "amorphous Al₂O₃": {"valence": 0.27, "conduction": 4.64}}}, "lowest held charges as the Fermi level rises through the gap of amorphous InGaZn₄O₇": {"HSE06": ["+2", "0", "−2"], "HISS": ["+2", "0", "−2"], "TASK": ["+1", "0", "−2"], "r²SCAN": ["+1", "0", "−2"]}, "charge_transition_levels": [{"charges": "+2/+1", "eV": {"HSE06": 0.91, "HISS": 1.3, "TASK": -0.31, "r²SCAN": -0.16}, "against amorphous InGaZn₄O₇": {"in the gap": ["HSE06", "HISS"], "under the valence edge": ["TASK", "r²SCAN"]}, "in_HSE06": {"both_charges_can_be_the_lowest": false, "mass_weighted_distortion_angstrom_root_u": 10.0, "note": "The two charges differ in their bonds, so the distortion and any relaxation energy include that rebonding, which may have a barrier.", "from the edges of amorphous InGaZn₄O₇, eV": {"over_valence": 0.91, "under_conduction": 1.56}, "from the edges of amorphous Al₂O₃, eV": {"over_valence": 0.58, "under_conduction": 4.86}, "eV in a cell of twice the area": 0.82}}, {"charges": "+2/0", "eV": {"HSE06": 0.88, "HISS": 1.25, "TASK": -0.1, "r²SCAN": -0.04}, "against amorphous InGaZn₄O₇": {"in the gap": ["HSE06", "HISS"], "under the valence edge": ["TASK", "r²SCAN"]}, "in_HSE06": {"both_charges_can_be_the_lowest": true, "mass_weighted_distortion_angstrom_root_u": 17.7, "note": "The two charges differ in their bonds, so the distortion and any relaxation energy include that rebonding, which may have a barrier.", "from the edges of amorphous InGaZn₄O₇, eV": {"over_valence": 0.88, "under_conduction": 1.6}, "from the edges of amorphous Al₂O₃, eV": {"over_valence": 0.54, "under_conduction": 4.9}, "eV in a cell of twice the area": 0.83}}, {"charges": "+1/0", "eV": {"HSE06": 0.84, "HISS": 1.19, "TASK": 0.11, "r²SCAN": 0.08}, "against amorphous InGaZn₄O₇": {"in the gap": ["HSE06", "HISS", "TASK", "r²SCAN"]}, "in_HSE06": {"both_charges_can_be_the_lowest": false, "mass_weighted_distortion_angstrom_root_u": 15.6, "note": "The two charges differ in their bonds, so the distortion and any relaxation energy include that rebonding, which may have a barrier.", "from the edges of amorphous InGaZn₄O₇, eV": {"over_valence": 0.84, "under_conduction": 1.63}, "from the edges of amorphous Al₂O₃, eV": {"over_valence": 0.51, "under_conduction": 4.93}, "at the fixed atoms of charge +1": {"vertical_level_eV": 2.69, "relaxation_energy_eV": 1.85}, "eV in a cell of twice the area": 0.83}}, {"charges": "0/−1", "eV": {"HSE06": 2.09, "HISS": 2.57, "TASK": 0.55, "r²SCAN": 0.8}, "against amorphous InGaZn₄O₇": {"in the gap": ["HSE06", "HISS", "TASK", "r²SCAN"]}, "in_HSE06": {"both_charges_can_be_the_lowest": false, "mass_weighted_distortion_angstrom_root_u": 13.8, "note": "The two charges differ in their bonds, so the distortion and any relaxation energy include that rebonding, which may have a barrier.", "from the edges of amorphous InGaZn₄O₇, eV": {"over_valence": 2.09, "under_conduction": 0.38}, "from the edges of amorphous Al₂O₃, eV": {"over_valence": 1.75, "under_conduction": 3.68}, "eV in a cell of twice the area": 2.11}}, {"charges": "0/−2", "eV": {"HSE06": 1.54, "HISS": 2.05, "TASK": 0.47, "r²SCAN": 0.55}, "against amorphous InGaZn₄O₇": {"in the gap": ["HSE06", "HISS", "TASK", "r²SCAN"]}, "in_HSE06": {"both_charges_can_be_the_lowest": true, "mass_weighted_distortion_angstrom_root_u": 19.4, "note": "The two charges differ in their bonds, so the distortion and any relaxation energy include that rebonding, which may have a barrier.", "from the edges of amorphous InGaZn₄O₇, eV": {"over_valence": 1.54, "under_conduction": 0.93}, "from the edges of amorphous Al₂O₃, eV": {"over_valence": 1.2, "under_conduction": 4.23}, "eV in a cell of twice the area": 1.6}}, {"charges": "−1/−2", "eV": {"HSE06": 0.99, "HISS": 1.54, "TASK": 0.39, "r²SCAN": 0.31}, "against amorphous InGaZn₄O₇": {"in the gap": ["HSE06", "HISS", "TASK", "r²SCAN"]}, "in_HSE06": {"both_charges_can_be_the_lowest": false, "mass_weighted_distortion_angstrom_root_u": 12.3, "note": "The two charges differ in their bonds, so the distortion and any relaxation energy include that rebonding, which may have a barrier.", "from the edges of amorphous InGaZn₄O₇, eV": {"over_valence": 0.99, "under_conduction": 1.49}, "from the edges of amorphous Al₂O₃, eV": {"over_valence": 0.65, "under_conduction": 4.79}, "at the fixed atoms of charge −1": {"vertical_level_eV": 2.68, "relaxation_energy_eV": 1.69}, "eV in a cell of twice the area": 1.1}}], "U = E(q+1) + E(q−1) − 2E(q), in eV, by q": {"+1": {"HSE06": -0.07, "HISS": -0.11, "TASK": 0.41, "r²SCAN": 0.24}, "0": {"HSE06": 1.25, "HISS": 1.38, "TASK": 0.44, "r²SCAN": 0.72}, "−1": {"HSE06": -1.1, "HISS": -1.03, "TASK": -0.16, "r²SCAN": -0.49}}, "charge_states": [{"charge": "+2", "formation_energy_eV": {"HSE06": -1.06, "HISS": -1.95, "r²SCAN": 0.67}, "in_HSE06": {"net_spin_moment_mu_B": 0, "atoms": [{"atom": "O274", "bonds_angstrom": {"O98": 1.41, "O88": 1.425}, "bond_angles_degrees": [106.9], "iao_charge": -0.03}, {"atom": "Ga3", "bonds_angstrom": {"O259": 1.807, "O102": 1.811, "O77": 1.853, "O140": 1.92}, "bond_angles_degrees": [101.3, 104.2, 104.5, 106.9, 117.8, 120.0], "iao_charge": 0.99, "iao_charge_in_the_clean_stack": 0.97}, {"atom": "O88", "bonds_angstrom": {"O274": 1.425, "Zn55": 2.017, "Zn41": 2.032, "Zn64": 2.255}, "bond_angles_degrees": [91.3, 96.3, 101.2, 102.4, 107.0, 153.6], "iao_charge": -0.7, "iao_charge_in_the_clean_stack": -1.2}, {"atom": "In19", "bonds_angstrom": {"O97": 2.111, "O113": 2.133, "O69": 2.135, "O212": 2.215, "O120": 2.223}, "iao_charge": 1.19, "iao_charge_in_the_clean_stack": 1.16}, {"atom": "O271", "bonds_angstrom": {"Zn30": 2.071, "In13": 2.129, "In16": 2.31}, "bond_angles_degrees": [97.4, 101.6, 105.7], "iao_charge": -1.0, "iao_charge_in_the_clean_stack": -0.96}, {"atom": "Zn30", "bonds_angstrom": {"O93": 1.952, "O136": 2.002, "O72": 2.033, "O271": 2.071}, "bond_angles_degrees": [83.1, 85.6, 94.1, 102.9, 130.9, 135.0], "iao_charge": 1.47, "iao_charge_in_the_clean_stack": 1.47}, {"atom": "O76", "bonds_angstrom": {"Zn49": 1.98, "Zn65": 2.026, "Zn46": 2.107, "In13": 2.204}, "bond_angles_degrees": [85.6, 88.4, 106.1, 107.8, 115.9, 135.8], "iao_charge": -1.26, "iao_charge_in_the_clean_stack": -1.26}, {"atom": "Zn41", "bonds_angstrom": {"O125": 1.905, "O208": 1.99, "O140": 2.029, "O88": 2.032}, "bond_angles_degrees": [82.5, 85.3, 114.7, 116.6, 122.6, 125.4], "iao_charge": 1.5, "iao_charge_in_the_clean_stack": 1.48}], "new_bonds_angstrom": {"Zn30–O271": 2.07, "Zn46–O76": 2.11, "O88–O274": 1.42, "O98–O274": 1.41}, "broken_bonds_angstrom": {"Ga3–O88": 3.2, "In19–O271": 2.72, "Zn30–O76": 2.36, "Zn41–O98": 2.71, "Zn46–O98": 2.67}, "largest_move_of_a_host_atom_angstrom": {"within 5 Å": 0.9, "beyond": 0.32}, "included_correction_for_periodic_images_eV": 0.21, "near_atoms_angstrom": {"O90": [0.38, 0.39, 0.3], "Ga11": [-0.17, 0.37, -1.56], "Zn64": [-0.97, -0.77, 1.34], "O274": [0.72, -2.4, -0.35], "O88": [0.75, -2.2, 1.06], "In14": [-0.03, 2.01, 1.64], "Zn55": [2.08, -0.74, 1.43], "O200": [0.64, 2.16, -1.61], "O85": [-1.95, 0.91, -1.86], "O131": [-0.84, -1.5, -2.28], "O108": [1.61, -0.22, -2.36], "O103": [-2.72, 0.34, 1.1], "In12": [2.5, 1.45, -0.95], "O219": [-0.75, 0.51, 2.91], "O112": [-1.96, -2.35, 0.77], "O105": [3.31, -0.3, -0.05], "Zn54": [-2.92, 1.73, -0.23], "O98": [0.08, -3.63, -0.58], "In13": [-1.98, -3.18, -1.27], "Zn41": [1.81, -3.88, 1.49], "O208": [3.18, -2.56, 2.06], "Zn46": [-1.55, -4.07, 1.48], "Zn65": [-1.62, 4.33, -0.56], "O102": [1.14, -1.83, 4.24], "O136": [-3.24, 3.4, -1.27], "Ga3": [-0.05, -3.17, 4.01], "O140": [0.18, -4.43, 2.58], "O259": [-1.81, -2.74, 3.96], "O76": [-2.59, -4.95, -0.12], "O125": [2.39, -5.1, 0.15], "O97": [-3.43, -1.75, -4.11], "O271": [-3.12, -4.16, -2.78], "O120": [-0.58, -2.5, -5.42], "In16": [-4.91, -2.7, -2.78], "Zn30": [-3.94, 5.18, -1.86], "In19": [-2.65, -3.3, -5.31], "Zn49": [-4.05, -5.38, 1.14], "O72": [-3.87, 4.41, -3.74], "O77": [0.04, -4.14, 5.59], "O93": [5.23, 4.79, -1.3], "O69": [-1.49, -5.09, -5.32], "O113": [-2.84, -2.65, -7.33], "O212": [-4.36, -4.64, -5.77]}}, "change of HSE06's formation energy in a cell of twice the area, eV": 0.1, "higher_forms_without_the_electronic_search": {"r²SCAN": [{"eV_higher": 0.26, "net_spin_moment_mu_B": 0, "new_bonds_angstrom": {"In18–O88": 2.31, "Zn30–O271": 2.07, "Zn46–O76": 2.13, "O88–O274": 1.42, "O98–O274": 1.45}, "broken_bonds_angstrom": {"Ga3–O88": 4.21, "In19–O271": 2.54, "Zn41–O98": 2.74, "Zn46–O98": 2.47, "Zn64–O88": 3.39}}, {"eV_higher": 0.29, "net_spin_moment_mu_B": 0, "new_bonds_angstrom": {"In18–O274": 2.31, "Zn30–O271": 2.07, "Zn41–O274": 2.01, "Zn46–O76": 2.13, "Zn55–O274": 2.05, "O88–O98": 1.45, "O88–O274": 1.42}, "broken_bonds_angstrom": {"Ga3–O88": 4.55, "In19–O271": 2.54, "Zn41–O88": 2.87, "Zn41–O98": 2.74, "Zn46–O98": 2.47, "Zn55–O88": 2.99, "Zn64–O88": 2.91}}]}}, {"charge": "+1", "formation_energy_eV": {"HSE06": -0.15, "HISS": -0.65, "r²SCAN": 0.51}, "in_HSE06": {"net_spin_moment_mu_B": 1, "atoms": [{"atom": "O274", "bonds_angstrom": {"O98": 1.31, "Zn41": 2.282}, "bond_angles_degrees": [91.7], "iao_charge": -0.25}, {"atom": "O98", "bonds_angstrom": {"O274": 1.31, "Zn42": 2.019, "In13": 2.242}, "bond_angles_degrees": [109.7, 114.6, 126.5], "iao_charge": -0.37, "iao_charge_in_the_clean_stack": -1.22}, {"atom": "Zn41", "bonds_angstrom": {"O125": 1.96, "O208": 2.006, "O140": 2.037, "O88": 2.101, "O274": 2.282}, "iao_charge": 1.5, "iao_charge_in_the_clean_stack": 1.48}, {"atom": "Zn46", "bonds_angstrom": {"O112": 1.858, "O74": 1.93, "O140": 1.985}, "bond_angles_degrees": [98.9, 124.7, 135.4], "iao_charge": 1.5, "iao_charge_in_the_clean_stack": 1.5}], "new_bonds_angstrom": {"Zn41–O274": 2.28, "O98–O274": 1.31}, "broken_bonds_angstrom": {"Zn41–O98": 2.67, "Zn46–O98": 2.95}, "largest_move_of_a_host_atom_angstrom": {"within 5 Å": 0.69, "beyond": 0.17}, "hirshfeld_spins": {"O274": 0.54, "O98": 0.33}, "hyperfine_couplings_MHz": [{"atom": "O274", "isotope": "O-17", "isotropic": -53.4, "principal_values": [-259.8, 47.8, 51.7]}, {"atom": "O98", "isotope": "O-17", "isotropic": -36.7, "principal_values": [-162.5, 23.6, 28.6]}, {"atom": "In18", "isotope": "In-115", "isotropic": -49.9, "principal_values": [-51.9, -51.6, -46.2]}, {"atom": "O88", "isotope": "O-17", "isotropic": -16.7, "principal_values": [-35.9, -7.2, -7.0]}], "localised_orbitals": [{"eV": 2.15, "spin": "down", "filling": 0.0, "share_on_the_near_atoms": 0.95, "largest_shares": {"O274": 0.5, "O98": 0.31}}], "included_correction_for_periodic_images_eV": 0.07, "near_atoms_angstrom": {"O90": [0.39, 0.36, 0.28], "Ga11": [-0.21, 0.29, -1.57], "Zn64": [-0.95, -0.86, 1.38], "Zn55": [1.93, -0.81, 1.53], "In14": [0.01, 1.97, 1.68], "O200": [0.6, 2.07, -1.68], "O274": [0.77, -2.61, -0.43], "O131": [-0.83, -1.5, -2.28], "O85": [-1.99, 0.84, -1.87], "O108": [1.61, -0.28, -2.4], "O103": [-2.69, 0.22, 1.1], "In12": [2.42, 1.38, -0.87], "O88": [0.47, -2.08, 2.0], "O219": [-0.77, 0.57, 2.98], "O112": [-1.99, -2.47, 0.63], "O105": [3.22, -0.4, 0.0], "Zn54": [-2.99, 1.61, -0.2], "O98": [0.1, -3.67, -0.79], "In13": [-2.04, -3.27, -1.35], "Zn41": [1.65, -3.7, 1.37], "Zn46": [-1.48, -3.91, 1.68], "O208": [3.14, -2.54, 2.05], "O140": [0.2, -4.5, 2.56], "Zn42": [1.34, -5.0, -1.67], "O125": [2.32, -5.09, 0.17], "O74": [-2.71, -5.12, 2.54]}}, "change of HSE06's formation energy in a cell of twice the area, eV": 0.01, "higher_forms_without_the_electronic_search": {"r²SCAN": [{"eV_higher": 0.25, "net_spin_moment_mu_B": 1, "new_bonds_angstrom": {"In18–O274": 2.12, "Zn41–O274": 1.94, "Zn42–O274": 2.09, "O92–O98": 1.48}, "broken_bonds_angstrom": {"Zn41–O98": 3.43, "Zn42–O92": 2.89, "Zn46–O98": 3.24}}, {"eV_higher": 0.52, "net_spin_moment_mu_B": 1, "new_bonds_angstrom": {"Zn41–O274": 2.05, "O88–O274": 1.46}, "broken_bonds_angstrom": {"Ga3–O88": 2.81, "Zn41–O98": 2.71}}]}}, {"charge": "0", "formation_energy_eV": {"HSE06": 0.69, "HISS": 0.54, "r²SCAN": 0.59}, "in_HSE06": {"net_spin_moment_mu_B": 0, "atoms": [{"atom": "O274", "bonds_angstrom": {"O90": 1.439, "Ga11": 1.888, "Zn64": 2.047}, "bond_angles_degrees": [107.2, 115.4, 134.8], "iao_charge": -0.55}, {"atom": "Ga11", "bonds_angstrom": {"O85": 1.886, "O274": 1.888, "O200": 1.906, "O131": 2.001, "O108": 2.071}, "iao_charge": 1.03, "iao_charge_in_the_clean_stack": 1.01}, {"atom": "O90", "bonds_angstrom": {"O274": 1.439, "In14": 2.186, "In12": 2.19, "Zn55": 2.214}, "bond_angles_degrees": [92.1, 98.1, 107.4, 111.9, 113.8, 127.3], "iao_charge": -0.48, "iao_charge_in_the_clean_stack": -0.96}, {"atom": "Zn64", "bonds_angstrom": {"O88": 1.961, "O112": 2.004, "O274": 2.047, "O103": 2.086, "O219": 2.175}, "iao_charge": 1.49, "iao_charge_in_the_clean_stack": 1.49}], "new_bonds_angstrom": {"Ga11–O274": 1.89, "In12–O90": 2.19, "In14–O81": 2.41, "Zn64–O274": 2.05, "O90–O274": 1.44}, "broken_bonds_angstrom": {"Ga11–O90": 2.82, "Zn64–O90": 2.83}, "largest_move_of_a_host_atom_angstrom": {"within 5 Å": 0.84, "beyond": 0.28}, "included_correction_for_periodic_images_eV": 0.0, "near_atoms_angstrom": {"O274": [0.0, 0.0, 0.0], "O90": [0.91, 0.9, 0.66], "Ga11": [-0.23, 0.3, -1.85], "Zn64": [-1.08, -0.95, 1.46], "Zn55": [2.0, -0.77, 1.62], "O200": [0.63, 2.0, -1.81], "O88": [0.49, -2.02, 1.93], "O131": [-0.8, -1.57, -2.32], "In12": [2.44, 1.47, -0.8], "O85": [-2.03, 0.83, -2.03], "O103": [-2.78, 0.22, 1.12], "In14": [-0.12, 2.21, 2.08], "O108": [1.63, -0.29, -2.55], "O219": [-0.81, 0.52, 3.04], "O105": [3.24, -0.37, -0.04], "Zn54": [-2.94, 1.56, -0.25], "O112": [-2.1, -2.52, 0.75]}}, "change of HSE06's formation energy in a cell of twice the area, eV": 0.0, "higher_forms_without_the_electronic_search": {"HSE06": [{"eV_higher": 0.16, "net_spin_moment_mu_B": 0, "new_bonds_angstrom": {"In18–O274": 2.22, "Zn41–O274": 2.04, "O98–O274": 1.46}, "broken_bonds_angstrom": {"In16–O271": 2.84, "Zn41–O98": 2.42, "Zn46–O98": 2.86}}], "r²SCAN": [{"eV_higher": 0.08, "net_spin_moment_mu_B": 0, "new_bonds_angstrom": {"In18–O274": 2.22, "Zn41–O274": 2.05, "O98–O274": 1.5}, "broken_bonds_angstrom": {"Zn41–O98": 2.4, "Zn46–O98": 2.8}}, {"eV_higher": 0.13, "net_spin_moment_mu_B": 0, "new_bonds_angstrom": {"Ga11–O274": 1.92, "O131–O274": 1.49}, "broken_bonds_angstrom": {"Ga11–O131": 2.73, "In12–O108": 2.71, "Zn64–O90": 2.6, "Zn64–O219": 2.52}}, {"eV_higher": 0.58, "net_spin_moment_mu_B": 2, "new_bonds_angstrom": {"In18–O274": 2.07, "Zn41–O274": 1.95, "Zn55–O274": 2.0}, "broken_bonds_angstrom": {"Zn41–O88": 2.32}}, {"eV_higher": 0.62, "net_spin_moment_mu_B": 0, "new_bonds_angstrom": {"In18–O274": 2.24, "Zn41–O274": 2.06, "Zn65–O98": 2.09, "O88–O274": 1.52}, "broken_bonds_angstrom": {"Ga3–O88": 3.08, "Zn41–O98": 2.85, "Zn55–O90": 2.58}}, {"eV_higher": 0.67, "net_spin_moment_mu_B": 0, "new_bonds_angstrom": {"Ga2–O274": 2.13, "In15–O208": 2.47, "In18–O274": 2.24, "Zn55–O274": 1.98, "O105–O274": 1.5}, "broken_bonds_angstrom": {"Zn55–O105": 2.87, "Zn55–O208": 2.97, "Zn64–O90": 2.88}}, {"eV_higher": 0.74, "net_spin_moment_mu_B": 0, "new_bonds_angstrom": {"In12–O274": 2.18, "In14–O81": 2.43, "Zn55–O274": 2.0, "O90–O274": 1.49}, "broken_bonds_angstrom": {"Ga11–O108": 2.56, "Zn55–O90": 2.96}}, {"eV_higher": 0.8, "net_spin_moment_mu_B": 0, "new_bonds_angstrom": {"In18–O274": 2.03, "Zn41–O274": 1.91, "Zn55–O274": 1.95}, "broken_bonds_angstrom": {"Zn41–O208": 2.55}}]}}, {"charge": "−1", "formation_energy_eV": {"HSE06": 2.78, "HISS": 3.11, "r²SCAN": 1.39}, "in_HSE06": {"net_spin_moment_mu_B": 1, "atoms": [{"atom": "O274", "bonds_angstrom": {"Zn41": 1.994, "In18": 2.068, "Zn55": 2.171}, "bond_angles_degrees": [86.4, 108.1, 132.5], "iao_charge": -0.68}], "new_bonds_angstrom": {"In18–O274": 2.07, "Zn41–O274": 1.99, "Zn55–O274": 2.17}, "largest_move_of_a_host_atom_angstrom": {"within 5 Å": 0.18, "beyond": 0.17}, "hirshfeld_spins": {"O274": 0.76}, "hyperfine_couplings_MHz": [{"atom": "O274", "isotope": "O-17", "isotropic": -42.4, "principal_values": [-289.0, 80.1, 81.8]}, {"atom": "O105", "isotope": "O-17", "isotropic": -22.4, "principal_values": [-47.5, -10.0, -9.6]}, {"atom": "Zn55", "isotope": "Zn-67", "isotropic": -28.6, "principal_values": [-35.1, -31.0, -19.8]}, {"atom": "O98", "isotope": "O-17", "isotropic": -8.5, "principal_values": [-27.5, 0.9, 1.2]}], "localised_orbitals": [{"eV": 2.34, "spin": "down", "filling": 0.0, "share_on_the_near_atoms": 0.93, "largest_shares": {"O274": 0.67}}], "included_correction_for_periodic_images_eV": 0.06, "near_atoms_angstrom": {"O90": [0.43, 0.42, 0.27], "Ga11": [-0.16, 0.29, -1.57], "Zn64": [-0.98, -0.89, 1.41], "Zn55": [1.94, -0.87, 1.42], "In14": [0.0, 2.0, 1.66], "O274": [1.58, -2.17, -0.28], "O200": [0.63, 2.08, -1.69], "O131": [-0.74, -1.55, -2.19], "O85": [-1.94, 0.81, -1.9], "O103": [-2.68, 0.25, 1.09], "In12": [2.43, 1.38, -0.84], "O88": [0.42, -2.03, 2.05], "O108": [1.64, -0.22, -2.52], "O219": [-0.77, 0.62, 2.98], "O112": [-2.03, -2.48, 0.74], "Zn54": [-2.95, 1.61, -0.24], "O105": [3.36, -0.31, -0.04], "In18": [3.03, -1.77, -1.71], "Zn41": [1.36, -3.64, 1.04]}}, "change of HSE06's formation energy in a cell of twice the area, eV": 0.02}, {"charge": "−2", "formation_energy_eV": {"HSE06": 3.77, "HISS": 4.65, "r²SCAN": 1.7}, "in_HSE06": {"net_spin_moment_mu_B": 0, "atoms": [{"atom": "O274", "bonds_angstrom": {"Ga2": 1.915, "Zn41": 1.96, "Zn55": 1.992, "In18": 2.161}, "bond_angles_degrees": [97.9, 100.0, 103.0, 111.8, 120.0, 122.8], "iao_charge": -1.04}, {"atom": "Ga9", "bonds_angstrom": {"O247": 1.787, "O258": 1.833, "O77": 1.844, "O237": 1.861}, "bond_angles_degrees": [93.6, 96.4, 106.6, 108.6, 121.3, 129.0], "iao_charge": 1.06, "iao_charge_in_the_clean_stack": 1.06}, {"atom": "O104", "bonds_angstrom": {"Al186": 1.707, "Zn38": 1.849, "Zn24": 2.26}, "bond_angles_degrees": [90.3, 113.7, 149.9], "iao_charge": -1.11, "iao_charge_in_the_clean_stack": -1.06}, {"atom": "Zn34", "bonds_angstrom": {"O255": 1.948, "O203": 1.988, "O215": 2.092, "O143": 2.124}, "bond_angles_degrees": [90.1, 96.2, 99.5, 113.3, 118.4, 132.8], "iao_charge": 1.54, "iao_charge_in_the_clean_stack": 1.54}, {"atom": "O222", "bonds_angstrom": {"Al162": 1.746, "Al144": 1.948, "Al168": 1.965}, "bond_angles_degrees": [94.8, 126.0, 127.4], "iao_charge": -0.92, "iao_charge_in_the_clean_stack": -0.95}, {"atom": "Zn41", "bonds_angstrom": {"O274": 1.96, "O98": 2.0, "O125": 2.037, "O88": 2.072, "O140": 2.183}, "iao_charge": 1.49, "iao_charge_in_the_clean_stack": 1.48}, {"atom": "O208", "bonds_angstrom": {"Ga2": 1.873, "Zn31": 1.904, "In15": 2.151, "Zn53": 2.219}, "bond_angles_degrees": [94.0, 98.9, 100.4, 101.4, 101.8, 150.8], "iao_charge": -1.07, "iao_charge_in_the_clean_stack": -1.14}, {"atom": "Zn55", "bonds_angstrom": {"O249": 1.935, "O274": 1.992, "O88": 2.025, "O90": 2.184, "O105": 2.25}, "iao_charge": 1.5, "iao_charge_in_the_clean_stack": 1.49}], "new_bonds_angstrom": {"Ga2–O274": 1.92, "In15–O208": 2.15, "In16–O71": 2.17, "In18–O274": 2.16, "Zn34–O143": 2.12, "Zn41–O274": 1.96, "Zn53–O208": 2.22, "Zn55–O274": 1.99}, "broken_bonds_angstrom": {"Ga9–O104": 2.57, "Zn34–O222": 2.41, "Zn41–O208": 3.62, "Zn55–O208": 3.29}, "largest_move_of_a_host_atom_angstrom": {"within 5 Å": 1.47, "beyond": 0.32}, "included_correction_for_periodic_images_eV": 0.16, "near_atoms_angstrom": {"O90": [0.45, 0.32, 0.28], "Ga11": [-0.09, 0.29, -1.56], "Zn64": [-0.94, -0.93, 1.44], "Zn55": [1.98, -0.79, 1.37], "In14": [0.03, 1.94, 1.67], "O200": [0.67, 2.1, -1.67], "O131": [-0.67, -1.57, -2.19], "O85": [-1.86, 0.82, -1.95], "O103": [-2.63, 0.26, 1.06], "O88": [0.55, -2.09, 1.99], "O108": [1.67, -0.25, -2.47], "In12": [2.53, 1.56, -0.93], "O219": [-0.77, 0.54, 2.97], "O112": [-1.98, -2.48, 0.75], "Zn54": [-2.87, 1.62, -0.28], "O105": [3.45, -0.07, -0.18], "O249": [2.2, 0.52, 2.78], "O274": [2.79, -2.4, 0.51], "In18": [3.11, -1.75, -1.53], "Zn41": [1.35, -3.67, 0.92], "O98": [-0.13, -4.16, -0.33], "O140": [0.32, -4.53, 2.63], "Ga2": [4.6, -2.67, 1.06], "O125": [2.43, -5.14, 0.01], "O208": [4.22, -2.66, 2.89], "Zn31": [3.11, -2.15, 4.36], "Zn53": [-5.02, -1.52, 3.61], "Zn38": [1.25, -1.21, 6.45], "O77": [0.16, -3.93, 5.51], "O258": [1.39, 4.73, 4.77], "O143": [-4.45, -3.32, 4.27], "O237": [3.33, -4.03, 4.9], "In15": [4.79, -4.65, 3.47], "O215": [-2.21, -2.5, 6.86], "Ga9": [1.8, -4.74, 5.7], "O104": [2.31, -2.6, 7.02], "Zn34": [-4.13, -3.17, 6.36], "Zn24": [4.16, -3.88, 6.78], "O255": [5.34, -2.07, 6.85], "Al168": [-2.48, -1.8, 8.58], "O247": [2.66, -5.2, 7.2], "Al186": [2.46, -2.71, 8.72], "O203": [-5.15, -4.81, 6.85], "O222": [-3.74, -3.29, 8.74], "Al144": [-5.33, -2.16, 8.71], "Al162": [-3.5, -4.75, 9.66]}}, "change of HSE06's formation energy in a cell of twice the area, eV": 0.13, "higher_forms_without_the_electronic_search": {"r²SCAN": [{"eV_higher": 0.41, "net_spin_moment_mu_B": 0, "new_bonds_angstrom": {"In18–O274": 1.99, "Zn41–O274": 1.9, "Zn55–O274": 1.98, "Zn65–O98": 2.27}, "broken_bonds_angstrom": {"Zn41–O208": 2.68}}, {"eV_higher": 0.44, "net_spin_moment_mu_B": 0, "new_bonds_angstrom": {"In18–O274": 2.03, "Zn41–O274": 1.98, "Zn54–O111": 2.18, "Zn55–O274": 2.18, "Zn64–O274": 1.97, "Zn65–O98": 2.07}, "broken_bonds_angstrom": {"Ga11–O131": 2.87, "Zn23–O111": 2.54, "Zn41–O98": 2.72, "Zn54–O85": 3.39, "Zn55–O90": 2.64, "Zn64–O103": 3.28, "Zn64–O219": 3.89}}, {"eV_higher": 0.71, "net_spin_moment_mu_B": 0, "new_bonds_angstrom": {"Ga11–O274": 1.96, "In12–O90": 2.21, "In18–O274": 2.11, "Zn30–O271": 2.22, "Zn34–O143": 2.3, "Zn41–O274": 2.17, "Zn47–O200": 2.17, "Zn50–O108": 2.15, "Zn55–O274": 2.13}, "broken_bonds_angstrom": {"Ga11–O108": 3.03, "In12–O108": 3.41, "Zn33–O85": 2.88, "Zn41–O140": 2.53, "Zn64–O90": 2.95}}, {"eV_higher": 0.81, "net_spin_moment_mu_B": 0, "new_bonds_angstrom": {"Ga11–O274": 1.89, "In12–O90": 2.16, "In18–O274": 2.32, "In19–O131": 2.37, "In20–O113": 2.38, "Zn30–O271": 2.07, "Zn64–O274": 2.08}, "broken_bonds_angstrom": {"Ga11–O131": 3.54, "In12–O108": 3.16, "In19–O113": 2.77, "Zn32–O271": 2.6, "Zn33–O85": 2.8, "Zn64–O90": 2.74, "Zn64–O219": 3.2}}]}}], "agreement_of_the_functionals": {"formation_energies_of_one_sign": "3 of 5"}, "run_times": ["r²SCAN relaxation in our DFT code, 39 runs (273 to 274 atoms): 41 to 1,003 s each on 16 vCPUs (AMD EPYC, AMD EPYC 9755, Intel Xeon, Intel Xeon 6975P-C).", "search of the defect's forms with the learned potential PET-MAD, 2 runs (274 atoms): 450 to 529 s each on 16 vCPUs (AMD EPYC, Intel Xeon).", "r²SCAN single point with a search for lower states in our DFT code, 6 runs (273 to 274 atoms): 156 to 722 s each on 16 vCPUs (AMD EPYC, Intel Xeon).", "r²SCAN rough single points on the proposed forms in our DFT code, 8 runs (274 atoms): 125 to 327 s each on 16 vCPUs (AMD EPYC, Intel Xeon, Intel Xeon 6975P-C).", "r²SCAN relaxation in our DFT code, 2 runs (274 atoms): 17 to 19 s each on one H100.", "relaxations with a learned potential, and not DFT, 10 runs (274 atoms): 8 to 24 s each on one shared H100.", "HSE06 relaxation in our DFT code, 5 runs (273 to 274 atoms): 400 to 1,691 s each on 16 vCPUs (AMD EPYC, Intel Xeon, Intel Xeon 6975P-C).", "HSE06 single point with a search for lower states in our DFT code, 8 runs (273 to 274 atoms): 607 to 1,538 s each on 32 vCPUs (AMD EPYC).", "HSE06 relaxation in our DFT code, 2 runs (274 atoms): 856 to 1,249 s each on 32 vCPUs (AMD EPYC, AMD EPYC 9755).", "HISS single point with a search for lower states in our DFT code, 6 runs (273 to 274 atoms): 625 to 1,601 s each on 32 vCPUs (AMD EPYC, Intel Xeon).", "TASK single point with a search for lower states in our DFT code, 6 runs (273 to 274 atoms): 135 to 287 s each on 16 vCPUs (AMD EPYC, Intel Xeon).", "HSE06 relaxation in our DFT code (546 atoms): 30 s on one H200.", "HSE06 relaxation in our DFT code, 5 runs (547 atoms): 46 to 167 s each on one H100."]}